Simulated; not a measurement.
{"formula": "Ti3ZnAl2", "space_group": "P4/mmm", "property": "orbital make-up of the electronic states", "method": {"name": "r²SCAN, with Löwdin's projections of the states", "program": "our DFT code", "known_error": "In our tests on 61 crystals, our DFT code and VASP agreed within 0.05 eV on a centre and 1 point on a share nine times in ten, but another choice of orbitals often changes a share by 10 to 60% of itself, and typically moves a centre by 0.1 eV, or by 0.3 for an early metal's d and 0.7 for a metal's p."}, "notes": ["Our DFT code projects the states on free atoms' orbitals, made orthogonal by Löwdin's method, and our own script averages over energy, so counts and shares are approximate.", "A shell's centre is the mean energy of the middle 80% of its filled states, over all its element's atoms, and its marks are the means around their 10% and 90% points. Its count includes its share of the bonds, so a formally empty shell has one too.", "In our tests against measurement (in arXiv:1505.05245 and arXiv:2007.11150), r²SCAN put the d states of Zn and Cd 1.6 to 3.2 eV too high.", "Energies are from the Fermi level, and states are counted down to −17 eV. A shell may have gaps between its marks, so its centre is a mean and needn't be a level. Weight in a distant band can pull a mark far out, and the centre too.", "Densities of states are of both spins, and are converged to about 5%, except beside narrow peaks and in dips. Those at the Fermi level are averaged over about 0.1 eV, so beside a steep edge they take in its tail.", "The rest of the states lies in shells that aren't named, such as most elements' outer s, or in no orbital, as between the atoms. Most metals' empty p shells aren't projected on, so their neighbours' counts and shares take in part of that weight.", "The remaining notes are on the crystal's structure and ground state.", "r²SCAN can give a metal moments that are too large, or that the real one lacks, and can choose the wrong order."], "caution": "The crystal's structure or ground state is in some doubt; see the notes after the results.", "structure": {"cell": {"a": 2.808, "c": 12.094}, "sites": [["Ti", "1a", 0, 0, 0], ["Ti", "2g", 0, 0, 0.3382], ["Zn", "1d", 0.5, 0.5, 0.5], ["Al", "2h", 0.5, 0.5, 0.1682]], "relaxed_in": "r²SCAN", "starting_structure": "a calculated one from the Alexandria database"}, "values": {"filled_shells": {"Ti 3d": {"electrons_per_atom": 3.0, "centre_eV": -1.58, "lower_mark_eV": -4.1, "upper_mark_eV": -0.3}, "Zn 3d": {"electrons_per_atom": 9.9, "centre_eV": -7.35, "lower_mark_eV": -7.7, "upper_mark_eV": -7.0}, "Al 3p": {"electrons_per_atom": 2.5, "centre_eV": -3.1, "lower_mark_eV": -6.7, "upper_mark_eV": -1.0}}, "states_at_the_fermi_level_per_eV_per_atom": 0.49, "mean_states_per_eV_per_atom_in_ranges_from_the_fermi_level": {"−1.5 to 0 eV": 0.68, "−0.3 to 0 eV": 0.53, "0 to 0.3 eV": 0.59, "0 to 1.5 eV": 0.79}, "shares_at_the_fermi_level_percent": {"Ti 3d": 79, "Al 3p": 9, "the rest": 11}, "states_at_the_fermi_level_per_eV_per_atom_of_its_element": {"Ti 3d": 0.77, "Zn 3d": 0.012, "Al 3p": 0.14}}, "ground_state": {"method": "r²SCAN", "program": "our DFT code", "energy_above_hull_meV_per_atom": 0, "magnetic_order": "ferromagnetic", "kind_of_order_is_decided_in_this_method": false}, "notes_on_the_results": {"notes": ["Within 1.5 eV of the Fermi level the density of states, per eV and atom and averaged over about 0.1 eV, is highest (1.00) at the upper end of that range. Within 1.5 eV of the Fermi level it is lowest (0.49) at the Fermi level.", "The remaining notes are on the crystal's structure and ground state.", "The magnetic order is undecided, since the lowest states are too close to rank with confidence."]}, "run_times": {"this_property": ["Our DFT code, r²SCAN single point with density of states, 2 runs (6 atoms, 507 k-points, 3,174-point k-mesh for the density of states, spin-polarised): 23 to 29 s each on 16 vCPUs (AMD EPYC)."]}}